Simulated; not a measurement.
{"material": "AlN with Mg on 4.17% of the cation sites and Si on 4.17% of the cation sites, stress-free", "series": ["AlN with 2 Mg on cation sites and 2 X on cation sites, in a cell of 48 formula units, stress-free: the element X changes", "Wurtzites with 2 Mg on cation sites and 2 Si on cation sites, in a cell of 48 formula units, stress-free: the host changes", "AlN with 2 X on cation sites and 2 Si on cation sites, in a cell of 48 formula units, stress-free: the element X changes", "AlN with n Mg on cation sites and n Si on cation sites, in a cell of 48 formula units, stress-free: the number n changes"], "method": "Plane-wave PAW DFT in our DFT code, with static nuclei, in a neutral periodic cell of 48 formula units, Al44Mg2Si2N48. Structures were searched with the learned potential PET-MAD, which also proposed the steps, and relaxed on r²SCAN+rVV10's forces at the k-point (¼, ¼, ¼). Values in r²SCAN, PBEsol and LDA are each relaxed again in that functional, on its own lattice, and HSE06's are single points on the r²SCAN+rVV10 structures. Energies, gaps and charges are taken on four k-points that include Γ, after a search for lower electronic states, which also tries spin in the main method, and in the others if the gap is narrow. A gap is between the last filled and the first empty level there, a defect's included. The smooth cutoff is centred at 570 eV, or 510 eV in HSE06. The cell's size and c/a are free, and it keeps its hexagonal shape. The cations are in one fixed quasi-random arrangement. Coordinations are Hoppe's effective ones, with their weighted bond lengths. The dopants' and vacancies' sites aren't searched again in the reversed state, so it can differ in energy. Uniform reversal is a climbing elastic band on which the columns of atoms along c are held in step. The atoms are otherwise free. A barrier is its top over the starting state. That top wasn't tested for a second unstable direction, so a lower way may lie beside it. The polarisation is half the charge that a reversal moves along c, by Berry phases. Those phases, and the images' and the reversed state's energies, are at (¼, ¼, ¼). The steepest slope is the field along c at which the band's own path would run downhill throughout. Nothing is relaxed in a field, so it only estimates the intrinsic coercive field. Real films switch by nuclei and moving walls, at lower fields. The free path holds no atoms, and its barrier depends on the cell's size. It was searched with PET-MAD, on which its way between the saddles rests. The other methods have only the saddle that is highest in the main one.", "known_errors": ["The checks against measurements give mean differences, for r²SCAN+rVV10 unless another method is named. Our marks were set beforehand. A value's is in brackets, and changes between compositions or stresses have to be within 50% of their size, with 80% going the right way.", "The polarisation, against the remanent one of AlScN, AlBN, AlYN, AlGdN, GaScN and ZnMgO films: 7% off on 15 values (mark 10%); the changes are 37% off; 6 of 6 go the right way. This met our marks.", "The steepest slope of a uniform reversal's energy against its polarisation, in stress-free cells, against alloy films' coercive fields: 4.0 times as large on 9 values (mark 50%). This missed our marks. In clamped AlScN it's 6 times. Films switch by nuclei and moving walls.", "That slope's relative changes, against those of coercive fields: the changes are 39% off; 12 of 14 go the right way. This met our marks.", "Barriers have no measured values. Other dopants weren't checked, nor the effects of vacancies.", "VASP's r²SCAN+rVV10 differs by 1% on 6 barriers (of 228 meV per formula unit on average).", "In undoped crystals, on 24 barriers (of 409 meV per formula unit on average), the differences from the RPA are 3% for r²SCAN+rVV10, 4% for r²SCAN, 8% for PBEsol, 4% for LDA and 2% for HSE06.", "The free path is searched twice, the second time harder, and the lower sound one is kept. ", "Our DFT code warns that the Berry phases' mesh is coarse, but 2×2×4 k-points changed 7 polarisations by 0.2% at most.", "Another quasi-random arrangement of the dopants changed 12 uniform barriers by 4% on average, and 19 meV per formula unit at most."], "starting_state": {"r²SCAN+rVV10": {"a_A": 3.106, "c_A": 4.977, "c_over_a": 1.602, "mean_u": 0.3816, "least_and_most_buckling_of_a_column_A": [0.49, 0.67], "volume_per_cation_site_A3": 20.79, "by_element": {"Al": {"coordination": 4.0, "bond_A": 1.888, "bader_charge_e": 2.5}, "Mg": {"coordination": 4.0, "bond_A": 2.028, "bader_charge_e": 1.69}, "Si": {"coordination": 4.0, "bond_A": 1.774, "bader_charge_e": 3.15}, "N": {"coordination": 3.9, "bond_A": 1.885, "bader_charge_e": -2.49}}}, "gap_eV": {"r²SCAN+rVV10": 4.62, "HSE06": 5.37}}, "uniform_reversal": {"by the layered hexagonal structure": {"motion": "Each buckled layer flattens, and buckles the other way.", "barrier_meV_per_formula_unit": {"r²SCAN+rVV10": 231.6, "r²SCAN": 240.5, "PBEsol": 198.8, "LDA": 197.6, "HSE06": 229.3}, "polarisation_uC_per_cm2": {"r²SCAN+rVV10": 135.0, "r²SCAN": 134.8, "PBEsol": 133.9, "LDA": 136.1}, "steepest_slope_as_a_field_there_and_back_MV_per_cm": {"r²SCAN+rVV10": [32.4, 32.5], "r²SCAN": [33.8, 33.5], "PBEsol": [28.4, 28.4], "LDA": [28.8, 28.9]}, "reversed_state's_energy_meV_per_formula_unit": {"r²SCAN+rVV10": 0.9, "r²SCAN": 0.9, "PBEsol": 0.9, "LDA": 0.9}, "r²SCAN+rVV10": {"anions'_mean_travel_against_the_cations_A": 1.178, "effective_charge_of_an_anion_over_that_travel_e": -2.97, "images": {"charge_switched_uC_per_cm2": [0.0, 8.4, 20.5, 38.7, 65.0, 98.9, 135.7, 171.5, 205.2, 231.4, 249.5, 261.6, 270.1], "energy_meV_per_formula_unit": [0.0, 19.0, 68.7, 139.7, 206.2, 231.7, 224.4, 231.9, 206.7, 140.5, 69.8, 20.0, 0.9], "largest_force_left_eV_per_A": 0.08}}, "top": {"r²SCAN+rVV10": {"a_A": 3.264, "c_A": 4.251, "c_over_a": 1.302, "mean_u": 0.5299, "least_and_most_buckling_of_a_column_A": [-0.14, -0.11], "volume_per_cation_site_A3": 19.62, "by_element": {"Al": {"coordination": 4.3, "bond_A": 1.925, "bader_charge_e": 2.52}, "Mg": {"coordination": 4.6, "bond_A": 2.04, "bader_charge_e": 1.71}, "Si": {"coordination": 4.2, "bond_A": 1.82, "bader_charge_e": 3.15}, "N": {"coordination": 4.3, "bond_A": 1.923, "bader_charge_e": -2.52}}}, "gap_eV": {"r²SCAN+rVV10": 3.75, "HSE06": 4.48}}}}, "lowest_free_path_found": {"search": "PET-MAD relaxed 10 paths, towards 1 reversed state. The one that was kept, by its r²SCAN+rVV10 top, began as the route by the layered hexagonal structure, taken by single columns. It has 20 high summits in PET-MAD, of which r²SCAN+rVV10 refined 1.", "barrier_meV_per_formula_unit": {"r²SCAN+rVV10": 91.5, "r²SCAN": 88.6, "PBEsol": 89.2, "LDA": 92.1, "HSE06": 89.6}, "r²SCAN+rVV10": {"barrier_eV_per_cell": 4.39, "barrier_over_the_lowest_uniform_one": 0.4, "columns_at_the_top": {"under a fifth of the way": 18, "on their way": 1, "over four fifths of the way": 5}}, "top": {"r²SCAN+rVV10": {"a_A": 3.115, "c_A": 5.029, "c_over_a": 1.614, "mean_u": 0.4331, "least_and_most_buckling_of_a_column_A": [-0.61, 0.66], "volume_per_cation_site_A3": 21.12, "by_element": {"Al": {"coordination": 3.9, "bond_A": 1.885, "bader_charge_e": 2.5}, "Mg": {"coordination": 3.9, "bond_A": 2.018, "bader_charge_e": 1.69}, "Si": {"coordination": 3.6, "bond_A": 1.759, "bader_charge_e": 3.11}, "N": {"coordination": 3.9, "bond_A": 1.882, "bader_charge_e": -2.49}}}, "gap_eV": {"r²SCAN+rVV10": 4.13, "HSE06": 4.86}}}, "changes": {"from": "AlN, stress-free", "the barrier to uniform reversal by the layered hexagonal structure, in meV per formula unit": {"r²SCAN+rVV10": 5.4, "r²SCAN": 5.7, "PBEsol": 4.3, "LDA": 3.5, "HSE06": 5.7, "methods_agree_on_the_sign": "yes"}, "the barrier on the lowest free path found, in meV per formula unit": {"r²SCAN+rVV10": -3.5, "r²SCAN": -2.8, "PBEsol": -3.3, "LDA": -3.9, "HSE06": -2.4, "methods_agree_on_the_sign": "yes"}, "the polarisation that reverses by the layered hexagonal structure, in μC/cm²": {"r²SCAN+rVV10": 0.0, "r²SCAN": 0.1, "PBEsol": 0.1, "LDA": 0.1, "methods_agree_on_the_sign": "too close to tell"}}, "r²SCAN+rVV10_structure_at_the_top_by_the_layered_hexagonal_structure": {"cell_A": [[9.793, 0.0, 0.0], [0.0, 11.309, 0.0], [0.0, 0.0, 8.503]], "fractional_positions": {"Al": "0.0006 0.9998 0.9647; 0.1683 0.2491 0.9640; 0.9997 0.1675 0.2122; 0.1671 0.4170 0.2094; 0.9997 0.0001 0.4612; 0.1676 0.2522 0.4616; 0.0002 0.1671 0.7137; 0.1652 0.4165 0.7168; 0.9989 0.4997 0.9628; 0.1657 0.7509 0.9643; 0.9989 0.6649 0.2132; 0.1671 0.9169 0.2167; 0.0004 0.5002 0.4625; 0.1640 0.7481 0.4614; 0.0003 0.6660 0.7124; 0.1659 0.9169 0.7086; 0.3334 0.9997 0.9664; 0.4992 0.2493 0.9582; 0.3350 0.1671 0.2185; 0.4992 0.4186 0.2132; 0.4992 0.2521 0.4675; 0.3331 0.1645 0.7069; 0.3341 0.5003 0.9545; 0.5003 0.7504 0.9600; 0.3338 0.6645 0.2110; 0.5011 0.9161 0.2174; 0.5028 0.7469 0.4665; 0.3309 0.6682 0.7155; 0.4998 0.9172 0.7077; 0.6659 0.9993 0.9644; 0.8327 0.2498 0.9641; 0.6655 0.1676 0.2132; 0.8329 0.4177 0.2151; 0.6673 0.9994 0.4615; 0.8331 0.2487 0.4618; 0.6668 0.1646 0.7129; 0.8351 0.4159 0.7107; 0.6675 0.4996 0.9542; 0.8341 0.7511 0.9603; 0.8318 0.9174 0.2137; 0.6664 0.5018 0.4719; 0.8331 0.7510 0.4665; 0.6689 0.6684 0.7125; 0.8342 0.9184 0.7119", "Mg": "0.3330 0.9994 0.4613; 0.5000 0.4163 0.7152", "Si": "0.3333 0.5004 0.4685; 0.6671 0.6655 0.2124", "N": "0.9985 0.0003 0.2268; 0.1652 0.2522 0.2274; 0.0007 0.1679 0.4776; 0.1741 0.4227 0.4781; 0.9994 0.0009 0.7290; 0.1663 0.2509 0.7281; 0.0001 0.1673 0.9781; 0.1680 0.4184 0.9766; 0.0006 0.4993 0.2285; 0.1670 0.7474 0.2274; 0.9978 0.6655 0.4763; 0.1565 0.9100 0.4762; 0.9997 0.4994 0.7269; 0.1657 0.7496 0.7283; 0.9985 0.6664 0.9792; 0.1647 0.9152 0.9801; 0.3344 0.9986 0.2188; 0.5024 0.2530 0.2308; 0.3324 0.1763 0.4747; 0.4924 0.4246 0.4701; 0.3328 0.9981 0.7350; 0.5004 0.2408 0.7262; 0.3335 0.1680 0.9819; 0.4999 0.4192 0.9838; 0.3313 0.5005 0.2388; 0.5091 0.7419 0.2285; 0.3336 0.6593 0.4762; 0.5095 0.9089 0.4752; 0.3236 0.5055 0.7182; 0.5006 0.7479 0.7270; 0.3341 0.6659 0.9786; 0.5017 0.9136 0.9810; 0.6670 0.0006 0.2271; 0.8326 0.2511 0.2275; 0.6672 0.1665 0.4773; 0.8332 0.4160 0.4747; 0.6677 0.9983 0.7288; 0.8332 0.2504 0.7283; 0.6667 0.1663 0.9787; 0.8324 0.4171 0.9809; 0.6676 0.5102 0.2316; 0.8238 0.7449 0.2283; 0.6687 0.6669 0.4727; 0.8338 0.9165 0.4754; 0.6773 0.5062 0.7250; 0.8339 0.7513 0.7273; 0.6674 0.6666 0.9854; 0.8335 0.9156 0.9802"}}, "run_times": ["one route's r²SCAN+rVV10 relaxations and elastic bands in our DFT code, with starts and steps from PET-MAD (96 atoms): 633 s on 8 vCPUs (Intel Xeon).", "a search for paths with PET-MAD, and its r²SCAN+rVV10 saddles in our DFT code, 2 runs (96 atoms): 7,469 to 9,188 s each on 8 vCPUs (AMD EPYC, Intel Xeon).", "r²SCAN+rVV10 single points in our DFT code, with a search for lower electronic states and Bader charges (96 atoms): 395 s on 8 vCPUs (AMD EPYC).", "the phases, bands and saddle relaxed again in r²SCAN, in our DFT code, with steps from PET-MAD (96 atoms): 341 s on 8 vCPUs (Intel Xeon).", "r²SCAN single points in our DFT code, with a search for lower electronic states (96 atoms): 122 s on 8 vCPUs (Intel Xeon).", "the phases, bands and saddle relaxed again in PBEsol, in our DFT code, with steps from PET-MAD (96 atoms): 241 s on 8 vCPUs (AMD EPYC).", "PBEsol single points in our DFT code, with a search for lower electronic states (96 atoms): 71 s on 8 vCPUs (AMD EPYC).", "the phases, bands and saddle relaxed again in LDA, in our DFT code, with steps from PET-MAD (96 atoms): 480 s on 8 vCPUs (Intel Xeon).", "LDA single points in our DFT code, with a search for lower electronic states (96 atoms): 113 s on 8 vCPUs (Intel Xeon).", "HSE06 single points in our DFT code, with a search for lower electronic states (96 atoms): 692 s on 16 vCPUs (AMD EPYC).", "r²SCAN+rVV10 single points in our DFT code, with a search for lower electronic states and Berry phases (96 atoms): 146 s on 8 vCPUs (AMD EPYC).", "r²SCAN single points in our DFT code, with a search for lower electronic states and Berry phases (96 atoms): 679 s on 8 vCPUs (Intel Xeon).", "PBEsol single points in our DFT code, with a search for lower electronic states and Berry phases (96 atoms): 70 s on 8 vCPUs (AMD EPYC).", "LDA single points in our DFT code, with a search for lower electronic states and Berry phases (96 atoms): 99 s on 8 vCPUs (AMD EPYC)."]}